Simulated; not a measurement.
{"formula": "V5Ge2B", "space_group": "I4/mcm", "property": "plasma frequency and Fermi velocity", "method": {"name": "r²SCAN", "program": "The DFT code and BoltzTraP2 26.3.1", "known_error": "In our tests on 28 metals, its plasma frequencies missed the measured ones by 13% in the median and were mostly too high, most of all in the magnets Fe and FeSn, at 1.7 and 2.6 times the measured."}, "notes": ["BoltzTraP2 interpolated the bands from 692 irreducible k-points. The sums over the Fermi surface are at 300 K, without spin–orbit coupling. The plasma frequency is Drude's, unscreened. All electrons are taken to have one mean free path λ, which isn't calculated. Correlations that make electrons heavier are left out.", "These are the figures of the magnetic order that is given, and can change much with that order."], "caution": "The crystal's structure or ground state is in some doubt; see the notes after the results.", "values": {"plasma_frequency_eV": 2.58, "rms_fermi_velocity_1e5_m_per_s": 2.41, "resistivity_times_mean_free_path_1e-16_ohm_m2": 19.3, "lowest_plasma_frequency_eV": 2.55, "highest_plasma_frequency_eV": 2.63, "resistivity_times_mean_free_path_along_best_axis_1e-16_ohm_m2": 19.3, "resistivity_times_mean_free_path_along_worst_axis_1e-16_ohm_m2": 19.3}, "structure": {"cell": {"a": 9.384, "c": 4.506}, "sites": [["V", "4b", 0, 0.5, 0.25], ["V", "16k", 0.0687, 0.202, 0], ["Ge", "8h", 0.1672, 0.6672, 0], ["B", "4a", 0, 0, 0.25]], "relaxed_in": "r²SCAN", "starting_structure": "a calculated one, made by putting other elements into a structure from the Materials Project or the Crystallography Open Database and relaxing it with the learned potential PET-OMat"}, "ground_state": {"method": "r²SCAN", "program": "dft", "energy_above_hull_meV_per_atom": 49, "magnetic_order": "antiferromagnetic"}, "notes_on_the_results": {"notes": ["The plasma frequency is 2.55 eV in the ab plane and 2.63 along c, with a root mean square of 2.58. On their own k-mesh, these sums have 0.54 states per eV and atom at the Fermi level.", "The remaining notes are on the crystal's structure and ground state.", "DFT often gives a metal weak moments that the real one lacks, so this one's may not be real."]}, "run_times": {"this_property": ["r²SCAN single point with band energies, 8 runs (16 atoms, 648 k-points, spin-polarised): from 37 s (bands at 46 k-points) to 1.8 min (bands at 346 k-points) on 16 vCPUs (AMD EPYC), summing to 11 min.", "BoltzTraP2, band interpolation and Boltzmann transport, 4 runs (16 atoms, 18 bands): from 6 s (110 irreducible k-points) to 12 s (692 irreducible k-points) on 4 vCPUs (AMD EPYC), summing to 31 s.", "Together these used 2.9 vCPU-hours."]}}